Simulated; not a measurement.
{"formula": "Li2MoCl6", "space_group": "R-3", "property": "Bader charges", "method": {"name": "r²SCAN+U+rVV10 (U = 2.7 eV on Mo), with Bader's analysis of the density", "program": "our DFT code", "known_error": "In our tests on over 100 crystals, our DFT code's and VASP's mean charges of an element differed by 0.01 e in the median, and by about 0.3 e at most, in perchlorates, where our DFT code's match a calculation with all the electrons."}, "notes": ["A Bader charge is not an oxidation state: in a salt it's usually smaller, and in an alloy it also counts how the atoms share the space.", "Our own script averages the atoms' charges, and gives any maximum of the density on a bond between two like atoms of a non-metal or metalloid to those atoms.", "The remaining notes are on the crystal's structure and ground state.", "r²SCAN+U+rVV10 can choose the wrong magnetic order, or give one to a crystal that really has none."], "caution": "The crystal's structure or ground state is in some doubt; see the notes after the results.", "values": {"mean_charges_e": {"Li": 0.91, "Mo": 2.01, "Cl": -0.64}, "mean_basin_volumes_Å3": {"Li": 3.5, "Mo": 12.2, "Cl": 28.9}}, "structure": {"cell": {"a": 6.225, "c": 17.212}, "sites": [["Li", "6c", 0, 0, 0.3326], ["Mo", "3a", 0, 0, 0], ["Cl", "18f", -0.002, 0.3162, 0.9206]], "relaxed_in": "r²SCAN+U+rVV10 (U = 2.7 eV on Mo)", "starting_structure": "a calculated one, made by putting other elements into a structure from the Materials Project or the Crystallography Open Database and relaxing it with the learned potential PET-OMat"}, "ground_state": {"method": "r²SCAN+U+rVV10", "program": "our DFT code", "energy_above_hull_meV_per_atom": 0, "magnetic_order": "ferromagnetic"}, "notes_on_the_results": {"notes": ["The remaining notes are on the crystal's structure and ground state.", "The gap in r²SCAN+U+rVV10 may be too narrow, but a U on Mo or W can also open a gap in a crystal that is really a metal."]}, "run_times": {"this_property": ["Our DFT code, r²SCAN+U+rVV10 single point with Bader charges (9 atoms, 256 k-points, spin-polarised): 22 s on 16 vCPUs (AMD EPYC)."]}}